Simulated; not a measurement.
{"formula": "UIrGe2", "space_group": "Immm", "property": "Bader charges", "method": {"name": "r²SCAN, with Bader's analysis of the density", "program": "our DFT code", "known_error": "In our tests on over 100 crystals, our DFT code's and VASP's mean charges of an element differed by 0.01 e in the median, and by about 0.3 e at most, in perchlorates, where our DFT code's match a calculation with all the electrons."}, "notes": ["Sites are numbered by element in the order of the structure's list, and are given only where an element's atoms differ by 0.05 e or more.", "A Bader charge is not an oxidation state: in a salt it's usually smaller, and in an alloy it also counts how the atoms share the space.", "Our own script averages the atoms' charges, and gives any maximum of the density on a bond between two like atoms of a non-metal or metalloid to those atoms.", "Electrons between the atoms, as in an electride, count as an atom's unless the density has a maximum there.", "The values leave out spin–orbit coupling.", "The remaining notes are on the crystal's structure and ground state.", "A partly filled 5f shell has several states in r²SCAN, and a calculation can end in one that is up to 0.1 eV per atom above the lowest, with another gap and another ranking of the magnetic orders. In our tests, r²SCAN's volumes for metals with moments on uranium ran from 4% too small to 7% too large.", "DFT can miss strong correlation in the 5f bands of uranium, so the real states at the Fermi level may be quite different.", "r²SCAN can give a metal moments that are too large, or that the real one lacks, and can choose the wrong order."], "caution": "The crystal's structure or ground state is in some doubt; see the notes after the results.", "values": {"mean_charges_e": {"U": 1.6, "Ir": -1.29, "Ge": -0.15}, "charges_of_unlike_sites_e": {"U1": 1.65, "U2": 1.55, "Ge1": -0.14, "Ge2": -0.5, "Ge3": 0.01}, "mean_basin_volumes_Å3": {"U": 20.9, "Ir": 21.4, "Ge": 17.4}}, "structure": {"cell": {"a": 4.303, "b": 8.834, "c": 16.218}, "sites": [["U", "4g", 0, 0.2444, 0], ["U", "4i", 0, 0, 0.2067], ["Ir", "8l", 0, 0.2486, 0.3555], ["Ge", "4i", 0, 0, 0.4249], ["Ge", "4j", 0.5, 0, 0.0751], ["Ge", "8l", 0, 0.3436, 0.2003]], "relaxed_in": "r²SCAN", "starting_structure": "a calculated one from the Materials Project"}, "ground_state": {"method": "r²SCAN", "program": "our DFT code", "energy_above_hull_meV_per_atom": 0, "magnetic_order": "antiferromagnetic"}, "notes_on_the_results": {"notes": ["The remaining notes are on the crystal's structure and ground state.", "The ground state's moments on uranium are the spins alone, without the orbital moments that spin–orbit coupling brings. The real moments on uranium, and their order, may be quite different, and in many such metals they vanish.", "In its magnetic order, a distortion strains the crystal by up to 0.7% and shifts atoms by up to 0.05 Å, which is averaged out in the structure that is given."]}, "run_times": {"this_property": ["Our DFT code, r²SCAN single point with Bader charges (32 atoms, 180 k-points, spin-polarised): 24 min on 16 vCPUs (AMD EPYC)."]}}